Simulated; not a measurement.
{"formula": "Na3Ho2ErS6", "space_group": "C2/m", "property": "Bader charges", "method": {"name": "r²SCAN, with Bader's analysis of the density", "program": "our DFT code", "known_error": "In our tests on ten compounds of lanthanides with 4f in the core, our DFT code's charge on the lanthanide was 0.03 to 0.08 e higher than VASP's, and no other element's differed by more."}, "notes": ["A Bader charge is not an oxidation state: in a salt it's usually smaller, and in an alloy it also counts how the atoms share the space.", "Our own script averages the atoms' charges, and gives any maximum of the density on a bond between two like atoms of a non-metal or metalloid to those atoms.", "The remaining notes are on the crystal's structure and ground state.", "Ho and Er are calculated as trivalent, with their 4f electrons held in the core, so those moments and levels are left out. Their PAW files are pslibrary's, regenerated with an added f projector that was set by agreement with VASP.", "The gap in r²SCAN is usually too narrow, but the 4f levels that are left out, above all Pr's and Tb's, can really lie inside a wide gap, and make the real one narrower still."], "values": {"mean_charges_e": {"Na": 0.87, "Ho": 1.97, "Er": 1.97, "S": -1.42}, "mean_basin_volumes_Å3": {"Na": 9.3, "Ho": 15.1, "Er": 14.7, "S": 32.4}}, "structure": {"cell": {"a": 6.829, "b": 11.83, "c": 6.993, "beta": 109}, "sites": [["Na", "2a", 0, 0, 0], ["Na", "4g", 0, 0.3333, 0], ["Ho", "4h", 0, 0.1666, 0.5], ["Er", "2d", 0, 0.5, 0.5], ["S", "4i", 0.2434, 0, 0.7269], ["S", "8j", 0.2418, 0.3339, 0.7269]], "relaxed_in": "r²SCAN", "starting_structure": "a calculated one from the Alexandria database"}, "ground_state": {"method": "r²SCAN", "program": "our DFT code", "energy_above_hull_meV_per_atom": 0, "magnetic_order_without_4f_moments": "none"}, "run_times": {"this_property": ["Our DFT code, r²SCAN single point with Bader charges (12 atoms, 160 k-points): 38 s on 4 vCPUs (Intel Xeon)."]}}